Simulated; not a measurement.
{"formula": "Ca5Ti2N6", "space_group": "P-1", "property": "electric field gradients and quadrupole couplings", "method": {"name": "r²SCAN", "program": "dft", "known_error": "In our tests on 74 crystals, 83 quadrupole couplings of various elements lay typically 10% from the measured ones, and within 25% four times in five, though small ones can be far off."}, "notes": ["The gradients are for atoms at rest. Vzz is the tensor's principal value of largest size. A coupling is the size of eQVzz/h, for the isotope's tabulated quadrupole moment Q (Stone, IAEA, INDC(NDS)-0833, 2021). A site's number counts its element's sites in the structure's order.", "The remaining notes are on the crystal's structure and ground state.", "The gap in r²SCAN is typically 20 to 30% too narrow, by our tests."], "caution": "Some of these results are doubtful; see the notes after them.", "values": {"sites": {"Ca1": {"Vzz_1e21_V_per_m2": -3.7, "asymmetry": 0.6, "isotope": "43Ca", "quadrupole_coupling_size_MHz": 3.66, "highest_NQR_line_MHz": 0.753}, "Ca2": {"Vzz_1e21_V_per_m2": 2.57, "asymmetry": 0.5, "isotope": "43Ca", "quadrupole_coupling_size_MHz": 2.53, "highest_NQR_line_MHz": 0.529}, "Ca3": {"Vzz_1e21_V_per_m2": 4.25, "asymmetry": 0.18, "isotope": "43Ca", "quadrupole_coupling_size_MHz": 4.19, "highest_NQR_line_MHz": 0.896}, "Ca4": {"Vzz_1e21_V_per_m2": 4.46, "asymmetry": 0.84, "isotope": "43Ca", "quadrupole_coupling_size_MHz": 4.4, "highest_NQR_line_MHz": 0.872}, "Ca5": {"Vzz_1e21_V_per_m2": 4.28, "asymmetry": 0.62, "isotope": "43Ca", "quadrupole_coupling_size_MHz": 4.22, "highest_NQR_line_MHz": 0.868}, "Ti1": {"Vzz_1e21_V_per_m2": -2.44, "asymmetry": 0.64, "isotope": "49Ti", "quadrupole_coupling_size_MHz": 14.6, "highest_NQR_line_MHz": 2.99}, "Ti2": {"Vzz_1e21_V_per_m2": 5.83, "asymmetry": 0.63, "isotope": "49Ti", "quadrupole_coupling_size_MHz": 34.8, "highest_NQR_line_MHz": 7.15}, "N1": {"Vzz_1e21_V_per_m2": -2.48, "asymmetry": 0.76, "Vzz_axis": "towards a neighbouring Ti", "isotope": "14N", "quadrupole_coupling_size_MHz": 1.22, "highest_NQR_line_MHz": 1.15}, "N2": {"Vzz_1e21_V_per_m2": 1.54, "asymmetry": 0.52, "Vzz_axis": "at 54° to its shortest bond (to Ti)", "isotope": "14N", "quadrupole_coupling_size_MHz": 0.763, "highest_NQR_line_MHz": 0.672}, "N3": {"Vzz_1e21_V_per_m2": -3.09, "asymmetry": 0.85, "Vzz_axis": "towards a neighbouring Ti", "isotope": "14N", "quadrupole_coupling_size_MHz": 1.53, "highest_NQR_line_MHz": 1.47}, "N4": {"Vzz_1e21_V_per_m2": -2.63, "asymmetry": 0.83, "Vzz_axis": "at 16° to its shortest bond (to Ti)", "isotope": "14N", "quadrupole_coupling_size_MHz": 1.3, "highest_NQR_line_MHz": 1.24}, "N5": {"Vzz_1e21_V_per_m2": -2.45, "asymmetry": 0.32, "Vzz_axis": "towards a neighbouring Ti", "isotope": "14N", "quadrupole_coupling_size_MHz": 1.21, "highest_NQR_line_MHz": 1.0}, "N6": {"Vzz_1e21_V_per_m2": 1.44, "asymmetry": 0.93, "Vzz_axis": "at 55° to its shortest bond (to Ti)", "isotope": "14N", "quadrupole_coupling_size_MHz": 0.71, "highest_NQR_line_MHz": 0.697}}}, "structure": {"cell": {"a": 6.005, "b": 8.882, "c": 8.777, "alpha": 108.3, "beta": 109.64, "gamma": 102.81}, "sites": [["Ca", "2i", -0.0624, 0.0141, 0.1731], ["Ca", "2i", 0.0436, 0.4226, 0.3174], ["Ca", "2i", 0.1923, 0.3974, 0.9569], ["Ca", "2i", 0.2049, 0.8843, 0.476], ["Ca", "2i", 0.3732, 0.8711, 0.1082], ["Ti", "2i", 0.4227, 0.2954, 0.6308], ["Ti", "2i", 0.5316, 0.7291, 0.7334], ["N", "2i", 0.2417, 0.1656, 0.714], ["N", "2i", 0.136, 0.2185, 0.0889], ["N", "2i", 0.3368, 0.837, 0.8136], ["N", "2i", 0.3092, 0.4865, 0.626], ["N", "2i", 0.2237, 0.6462, 0.2175], ["N", "2i", 0.3734, 0.1361, 0.3989]], "relaxed_in": "r²SCAN", "starting_structure": "a guess, made by putting other elements into another crystal's structure, and relaxing or resizing it with learned potentials"}, "ground_state": {"method": "r²SCAN", "program": "dft", "energy_above_hull_meV_per_atom": 10, "magnetic_order": "none"}, "notes_on_the_results": {"notes": ["By Löwdin's projections, N1's p orbital along the axis of Vzz holds 1.43 electrons, and the two across it 1.43 each on average; N3's p orbital along the axis of Vzz holds 1.43 electrons, and the two across it 1.41 each on average; N4's p orbital along the axis of Vzz holds 1.45 electrons, and the two across it 1.43 each on average. These counts move charge from anions to cations, so they compare only between sites with like neighbours, and to about 0.03 electron. In our tests an imbalance of under 0.2 electron followed the gradient poorly.", "Where the asymmetry is near 1, Vzz's sign and axis say little.", "The remaining notes are on the crystal's structure and ground state.", "The crystal's relaxation moved far from the starting structure."]}, "run_times": {"this_property": ["r²SCAN single point with electric field gradients (26 atoms, 112 k-points): 17 s on 16 vCPUs (AMD EPYC).", "r²SCAN single point (26 atoms, 112 k-points): 28 s on 16 vCPUs (AMD EPYC).", "Together these used 12 vCPU-minutes."]}}